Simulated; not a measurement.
{"formula": "KTlBe2F8", "space_group": "C2/m", "property": "effective masses", "method": {"name": "r²SCAN without spin–orbit coupling or phonons, as the bare bands' conductivity masses, averaged over each edge's carriers at 300 K", "program": "The DFT code and BoltzTraP2 26.3.1", "known_error": "We have no test on bands as narrow as its holes', whose masses depend strongly on the functional, and whose real carriers often hop as small polarons, while in our tests the electrons' masses of 12 semiconductors were 8% off HSE06's."}, "notes": ["A carrier's mass is the harmonic mean over directions.", "The distance to the next band is the least at one k-point, among the states within 0.1 eV of the edge.", "Values are capped at 50 mₑ. A heavier mass is only rough, and the interpolation's noise can make it far too light.", "Coordinates of k are in the reciprocal axes of the conventional cell.", "The remaining notes are on the crystal's structure and ground state.", "The gap of a halide in r²SCAN is typically 25 to 35% too narrow, by our tests."], "values": {"electron_mass_mₑ": 1.6, "electron_masses_by_direction_mₑ": {"along b": 1.1, "along a": 1.3, "normal to the ab plane": 4.9}, "electron_density_of_states_mass_mₑ": 1.7, "effective_density_of_conduction_states_at_300_K_per_cm3": 5.4e+19, "conduction_bottom_at": "Γ", "distance_to_the_next_conduction_band_eV": 4.68, "hole_mass_mₑ": 11, "hole_masses_by_direction_mₑ": {"at 15° from [10−1]": 7.0, "along b": 7.7, "at 15° from [101]": "over 50"}, "hole_density_of_states_mass_mₑ": 12, "effective_density_of_valence_states_at_300_K_per_cm3": 9.9e+20, "valence_top_at": "zone-boundary point k = (0, 0, 0.5)", "distance_to_the_next_valence_band_eV": 0.02}, "structure": {"cell": {"a": 8.055, "b": 5.414, "c": 8.068, "beta": 94.12}, "sites": [["K", "2a", 0, 0, 0], ["Tl", "2c", 0, 0, 0.5], ["Be", "4i", 0.3815, 0, 0.7195], ["F", "4i", 0.267, 0, 0.5512], ["F", "4i", 0.3004, 0, 0.8773], ["F", "8j", 0.006, 0.2632, 0.2967]], "relaxed_in": "r²SCAN", "starting_structure": "a calculated one from the Alexandria database"}, "ground_state": {"method": "r²SCAN", "program": "dft", "energy_above_hull_meV_per_atom": 47, "magnetic_order": "none"}, "notes_on_the_results": {"notes": ["Holes, whose edge lies at the zone-boundary point k = (0, 0, 0.5): 6.96 mₑ at 15° from [10−1], 7.74 along b and 99 at 15° from [101], with a harmonic mean of 10.6. Their density-of-states mass, with all bands and valleys, is 11.6 mₑ. At the edge's own wavevector, the next band lies 0.15 eV lower. Among the states within 0.1 eV of the edge, that vertical distance falls to about 0.02 eV."]}, "run_times": {"this_property": ["r²SCAN single point with band energies (12 atoms, 63 k-points, bands at 82 k-points): 16 s on 4 vCPUs (Intel Xeon).", "r²SCAN single point with band energies, 4 runs (12 atoms, 63 k-points): from 8 s (bands at 235 k-points) to 14 s (bands at 320 k-points) on 16 vCPUs (Intel Xeon), summing to 48 s.", "BoltzTraP2, band interpolation and Boltzmann transport (12 atoms, 5 bands, 584 irreducible k-points): 11 s on 4 vCPUs (AMD EPYC).", "Together these used 15 vCPU-minutes."]}}